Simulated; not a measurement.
{"material": "amorphous Si₇₈Y₂₂ oxynitride with 73% N", "family": "silicate glasses and oxynitrides", "design": {"base": "Si", "second": "Y", "second_percent": 22, "third": null, "third_percent": 0, "fourth": null, "fourth_percent": 0, "nitrogen": 73}, "nominal_atomic_percent": {"N": 42.39, "O": 15.68, "Si": 32.71, "Y": 9.23}, "method": "One cell of this glass, which learned potentials quenched from the melt and DFT then relaxed. One cell's values scatter about the glass's. Springs kept the hot anions from pairing. So fast a quench leaves more disorder than a real glass has, and the composition may really crystallise or unmix. VASP then calculated the cells in r²SCAN+rVV10 at one k-point, without spin. A cell counts as relaxed if no force is over 0.15 eV/Å. A learned potential proposes how the ions follow a strain or a field, and directions in which it slides are pinned. That can leave one cell's modulus a fifth too high. The moduli are Voigt's averages, an upper bound. Neighbours are counted within 1.32 times the cation's usual distance to its three nearest anions, and their means are over the cations. The mean bond length averages each kind of bond's median. The formation energy is from the elements' crystals and molecules, whose runs had their own cutoff and k-meshes, with no correction. The electrons' responses are plain r²SCAN's. The spectrum is of independent electrons on a finer mesh, with the empty bands raised by HSE06's shift. Tauc's line is fitted where α is 30,000 to 200,000 per cm, and no gap is given where it ends well below the cells' lowest transitions. The index is at 633 nm, from ε∞ in a finite field, with that spectrum's dispersion.", "check_against_measurements": {"summary": "Against measurements on dense films and bulk glasses of oxides and oxynitrides, this method's mean error, and its root-mean-square error in a change, were: density 1% low and 5% (45 cases); Young's modulus 18% low and 21% (29 cases); index 1% high and 3% (34 cases); dielectric constant κ 3% low and 37% (76 cases); Tauc gap 13% low and 23% (31 cases, and 1 with no value). Over amorphous materials of all sorts, they were 1% high and 2% for 50 bond lengths, and 1% high and 13% for 53 coordination numbers. No formation energy or thermal conductivity was compared.", "properties": {"density": {"bar": "met", "least_change_taken_as_resolved": "12%"}, "Young's modulus": {"bar": "missed, with an error in a change of 21% (23% among films), against a bar of 11% and 64% for predicting no change", "least_change_taken_as_resolved": "26%"}, "refractive index": {"bar": "missed, with an error in a change of 4.1% among films, against a bar of 3.5% and 19% for predicting no change", "least_change_taken_as_resolved": "7%"}, "dielectric constant κ": {"bar": "missed, with an error in a change of 37% (45% among films), against a bar of 15% and 90% for predicting no change", "least_change_taken_as_resolved": "45%"}, "Tauc gap": {"bar": "missed, with an error in a change of 23%, against a bar of 9% and 39% for predicting no change", "least_change_taken_as_resolved": "26%"}, "mean bond length": {"bar": "missed, with an error in a change of 2.7% among films, against a bar of 2% and 22% for predicting no change", "least_change_taken_as_resolved": "4%"}, "mean coordination number": {"bar": "missed, with an error in a change of 13% (15% among films), against a bar of 10% and 69% for predicting no change", "least_change_taken_as_resolved": "17%"}}}, "atoms_in_the_cell": {"N": 41, "O": 16, "Si": 32, "Y": 9}, "density_g_per_cm3": 3.658, "youngs_modulus_gpa": 188.411, "mean_coordination": 4.61, "mean_bond_length_angstrom": 1.953, "formation_energy_ev_per_atom": -1.775, "static_dielectric_constant": 12.012, "refractive_index": 2.039, "tauc_gap_ev": 4.276, "bulk_modulus_gpa": 137.563, "shear_modulus_gpa": 74.077, "electronic_dielectric_constant": 4.029, "hse06_gap_between_levels_at_gamma_ev": 4.174, "failures": [], "structure_from_the_learned_potential": {"cubic_cell_side_angstrom": 10.483, "positions_angstrom": {"N": [[7.884, 7.368, 1.079], [6.592, 3.322, 0.162], [2.942, 10.337, 7.976], [7.219, 10.276, 8.061], [1.304, 8.833, 5.94], [8.296, 8.378, 6.237], [4.852, 4.979, 6.554], [5.061, 0.393, 6.439], [3.306, 2.558, 7.178], [3.267, 7.076, 4.78], [1.971, 0.604, 0.568], [0.558, 6.077, 5.472], [1.091, 3.398, 1.44], [0.815, 2.38, 8.511], [4.714, 3.876, 9.103], [5.488, 7.792, 5.926], [0.445, 1.385, 3.496], [8.634, 2.403, 9.231], [1.499, 7.674, 3.265], [5.639, 6.046, 10.445], [3.841, 7.123, 1.797], [8.928, 4.749, 0.161], [7.009, 2.653, 6.847], [2.238, 4.986, 3.43], [2.999, 7.511, 7.726], [5.672, 8.868, 0.276], [7.503, 10.082, 2.081], [0.527, 6.437, 8.906], [3.832, 9.92, 2.392], [4.647, 1.652, 0.874], [7.195, 4.817, 8.21], [1.293, 3.173, 5.493], [2.265, 4.69, 7.821], [7.436, 5.001, 2.536], [3.893, 4.358, 1.442], [10.002, 3.995, 3.73], [9.02, 2.222, 1.56], [1.056, 9.213, 8.894], [9.587, 8.798, 3.022], [7.56, 5.149, 5.474], [6.837, 7.667, 8.696]], "O": [[9.704, 0.881, 7.022], [9.983, 6.197, 2.132], [0.257, 8.244, 0.702], [5.587, 1.37, 8.921], [5.377, 5.695, 4.09], [2.953, 2.256, 3.032], [9.246, 8.209, 8.656], [2.837, 5.95, 10.037], [9.443, 3.972, 7.167], [6.122, 1.677, 3.496], [2.686, 0.79, 5.286], [9.607, 0.267, 9.858], [7.347, 7.455, 3.807], [3.299, 8.972, 10.249], [8.348, 0.812, 4.502], [6.423, 9.665, 4.429]], "Si": [[8.156, 3.405, 7.992], [7.039, 5.73, 3.961], [6.161, 4.698, 9.575], [5.124, 2.498, 10.025], [0.119, 7.973, 9.533], [0.854, 4.682, 4.518], [6.31, 1.061, 7.381], [6.598, 7.502, 10.368], [7.875, 8.738, 7.909], [8.539, 5.744, 1.469], [0.128, 7.668, 2.296], [10.316, 2.883, 2.504], [6.927, 8.309, 5.253], [3.872, 4.074, 7.655], [4.063, 5.83, 0.655], [2.851, 6.617, 3.131], [2.262, 10.136, 9.68], [8.36, 3.165, 0.311], [1.652, 3.126, 7.242], [2.514, 3.811, 2.211], [3.339, 0.87, 1.581], [9.934, 1.329, 8.613], [2.193, 6.271, 8.526], [4.194, 8.758, 1.17], [6.501, 4.46, 6.605], [4.67, 6.367, 5.472], [7.113, 0.44, 3.52], [1.991, 8.889, 7.492], [8.031, 8.501, 2.378], [1.808, 1.883, 4.368], [1.53, 7.403, 5.043], [3.535, 0.97, 6.813]], "Y": [[5.739, 3.423, 2.353], [0.624, 4.252, 9.927], [9.328, 6.238, 7.019], [9.865, 9.907, 5.282], [7.087, 0.275, 10.394], [9.092, 2.725, 5.293], [4.882, 8.75, 8.264], [4.162, 9.49, 4.615], [10.301, 0.19, 1.478]]}}, "structure_relaxed_by_dft": {"cubic_cell_side_angstrom": 10.471, "positions_angstrom": {"N": [[7.873, 7.356, 1.077], [6.584, 3.326, 0.154], [2.927, 10.341, 7.965], [7.213, 10.264, 8.055], [1.295, 8.815, 5.95], [8.296, 8.375, 6.227], [4.846, 4.967, 6.543], [5.058, 0.393, 6.423], [3.302, 2.557, 7.154], [3.26, 7.052, 4.782], [1.976, 0.616, 0.572], [0.551, 6.06, 5.48], [1.08, 3.397, 1.428], [0.823, 2.36, 8.504], [4.715, 3.87, 9.08], [5.486, 7.782, 5.918], [0.445, 1.372, 3.481], [8.622, 2.389, 9.226], [1.497, 7.67, 3.278], [5.622, 6.048, 10.427], [3.831, 7.121, 1.795], [8.928, 4.745, 0.158], [7.008, 2.652, 6.841], [2.229, 4.979, 3.424], [3.008, 7.507, 7.723], [5.672, 8.864, 0.275], [7.478, 10.069, 2.085], [0.525, 6.438, 8.896], [3.834, 9.915, 2.395], [4.658, 1.644, 0.873], [7.194, 4.821, 8.197], [1.276, 3.158, 5.482], [2.257, 4.683, 7.808], [7.424, 4.99, 2.522], [3.882, 4.347, 1.426], [9.986, 3.99, 3.714], [9.002, 2.209, 1.554], [1.064, 9.201, 8.903], [9.562, 8.793, 3.03], [7.557, 5.136, 5.462], [6.839, 7.654, 8.681]], "O": [[9.689, 0.889, 7.005], [9.973, 6.193, 2.148], [0.257, 8.236, 0.714], [5.572, 1.362, 8.9], [5.37, 5.679, 4.082], [2.943, 2.258, 3.022], [9.242, 8.217, 8.65], [2.825, 5.936, 10.029], [9.452, 3.972, 7.181], [6.095, 1.674, 3.498], [2.678, 0.783, 5.274], [9.597, 0.255, 9.849], [7.34, 7.439, 3.801], [3.311, 8.981, 10.238], [8.339, 0.823, 4.491], [6.412, 9.652, 4.426]], "Si": [[8.152, 3.402, 7.994], [7.033, 5.714, 3.951], [6.154, 4.704, 9.56], [5.118, 2.494, 10.008], [0.119, 7.971, 9.533], [0.846, 4.678, 4.508], [6.307, 1.059, 7.365], [6.593, 7.494, 10.353], [7.874, 8.731, 7.897], [8.537, 5.737, 1.469], [0.124, 7.667, 2.315], [10.3, 2.873, 2.494], [6.924, 8.299, 5.248], [3.863, 4.066, 7.641], [4.052, 5.826, 0.654], [2.844, 6.608, 3.131], [2.262, 10.141, 9.671], [8.348, 3.164, 0.314], [1.647, 3.115, 7.227], [2.502, 3.814, 2.196], [3.344, 0.872, 1.58], [9.927, 1.32, 8.602], [2.193, 6.266, 8.514], [4.197, 8.754, 1.172], [6.496, 4.447, 6.594], [4.667, 6.357, 5.473], [7.096, 0.44, 3.521], [1.991, 8.88, 7.494], [8.01, 8.487, 2.377], [1.804, 1.875, 4.356], [1.528, 7.389, 5.057], [3.536, 0.97, 6.801]], "Y": [[5.712, 3.42, 2.367], [0.616, 4.236, 9.898], [9.317, 6.235, 7.028], [9.878, 9.911, 5.252], [7.096, 0.285, 10.388], [9.102, 2.721, 5.299], [4.895, 8.78, 8.276], [4.15, 9.468, 4.606], [10.29, 0.177, 1.474]]}}, "run_times": ["melt and quench on the learned potential PET-MAD-S 1.6 (with VASP's single points, to correct its pressure), 6 runs (98 to 100 atoms): 5,236 to 7,426 s each on 4 vCPUs (AMD EPYC).", "r²SCAN+rVV10 relaxation in VASP, 6 runs (98 to 100 atoms): 267 to 1,134 s each on 16 vCPUs (AMD EPYC).", "r²SCAN response to a field in VASP, 4 runs (98 to 100 atoms): 1,312 to 1,341 s each on 16 vCPUs (AMD EPYC, Intel Xeon).", "r²SCAN+rVV10 force constants in VASP, 4 runs (98 to 100 atoms): 573 to 647 s each on 16 vCPUs (AMD EPYC, Intel Xeon).", "r²SCAN+rVV10 elastic constants in VASP, 6 runs (98 to 100 atoms): 374 to 978 s each on 16 vCPUs (AMD EPYC, Intel Xeon).", "HSE06 levels in VASP, 4 runs (98 to 100 atoms): 134 to 169 s each on 16 vCPUs (AMD EPYC).", "r²SCAN optical spectrum in VASP, 4 runs (98 to 100 atoms): 539 to 708 s each on 16 vCPUs (AMD EPYC)."]}